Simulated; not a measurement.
{"formula": "CaAg2In", "space_group": "P6_3/mmc", "property": "electric field gradients and quadrupole couplings", "method": {"name": "r²SCAN", "program": "dft", "known_error": "In our tests on 74 crystals, 83 quadrupole couplings of various elements lay typically 10% from the measured ones, and within 25% four times in five, though small ones can be far off."}, "notes": ["The gradients are for atoms at rest. Vzz is the tensor's principal value of largest size. A coupling is the size of eQVzz/h, for the isotope's tabulated quadrupole moment Q (Stone, IAEA, INDC(NDS)-0833, 2021).", "Spin–orbit coupling is left out, which can move the gradients at and beside In. In our tests it moved some heavy elements' by next to nothing, and Bi's in Bi₂Se₃ by over half."], "caution": "Some of these results are doubtful; see the notes after them.", "structure": {"cell": {"a": 4.795, "c": 9.124}, "sites": [["Ca", "2c", "1/3", "2/3", 0.25], ["Ag", "4f", "1/3", "2/3", 0.5868], ["In", "2a", 0, 0, 0]], "relaxed_in": "r²SCAN", "starting_structure": "a calculated one from the Alexandria database"}, "values": {"sites": {"Ca": {"Vzz_1e21_V_per_m2": -0.53, "asymmetry": 0.0, "isotope": "43Ca", "quadrupole_coupling_size_MHz": 0.526, "highest_NQR_line_MHz": 0.113}, "Ag": {"Vzz_1e21_V_per_m2": 2.54, "asymmetry": 0.0}, "In": {"Vzz_1e21_V_per_m2": 16.9, "asymmetry": 0.0, "Vzz_axis": "along c", "isotope": "115In", "quadrupole_coupling_size_MHz": 316, "highest_NQR_line_MHz": 52.6}}}, "ground_state": {"method": "r²SCAN", "program": "dft", "energy_above_hull_meV_per_atom": 17, "magnetic_order": "none"}, "notes_on_the_results": {"notes": ["By Löwdin's projections, In's p orbital along the axis of Vzz holds 0.76 electrons, and the two across it 0.98 each on average. These counts move charge from anions to cations, so they compare only between sites with like neighbours, and to about 0.03 electron. In our tests such counts followed large changes of a gradient, but not always those of about 10%.", "At Ca and Ag, a coarser mesh of k-points may change the gradient by up to a quarter, or by 0.04 × 10²¹ V/m² where it is small."]}, "run_times": {"this_property": ["r²SCAN single point with electric field gradients (8 atoms, 2,601 k-points): 10 s on 16 vCPUs (AMD EPYC).", "r²SCAN single point with electric field gradients (8 atoms, 1,183 k-points): 17 s on 4 vCPUs (AMD EPYC).", "r²SCAN single point (8 atoms, 726 k-points): 22 s on 4 vCPUs (AMD EPYC).", "Together these used 5.3 vCPU-minutes."]}}